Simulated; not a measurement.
{"formula": "Y5In2Ga", "space_group": "Pbam", "property": "relaxed structure and formation energy", "method": {"name": "r²SCAN", "program": "dft", "known_error": "On alloys and other crystals with few anions or none in our tests, it missed measured formation enthalpies by 0.05 eV per atom and volumes by 1.5% on average. Its competing phases and elements may have used any of our builds. Put on one zero, their energies agreed within 0.13 meV per atom in nine of ten, but about one magnetic run in fifty ended in another state."}, "notes": ["A learned potential took the relaxation's first steps, and DFT finished it. No distortion of lower symmetry was looked for, except any that an order of spins or orbitals brings, so the crystal may be unstable against one.", "The hull is built from a list of measured and predicted phases of these elements, in the same method. Most of those were relaxed by a learned potential and then loosely by DFT, which in a few left the potential's cell as it was.", "In our tests the cohesive energies of 22 transition metals missed by 0.4 eV per atom on average, and a compound carries its elements' errors in proportion.", "The states at the Fermi level are averaged over about 0.1 eV.", "A label such as Y1 counts that element's sites, in the structure's order.", "The formation energy is relative to hcp Y (ferromagnetic in r²SCAN, unlike the real metal; the moments lower that metal by about 40 meV per Y atom), tetragonal In and α-Ga.", "Our list of phases has no other structure of this formula, so none was compared."], "structure": {"cell": {"a": 6.883, "b": 12.847, "c": 4.997}, "sites": [["Y", "2a", 0, 0, 0], ["Y", "4g", 0.1344, 0.2797, 0], ["Y", "4h", 0.1676, 0.5923, 0.5], ["In", "4h", 0.1115, 0.8434, 0.5], ["Ga", "2c", 0, 0.5, 0]], "relaxed_in": "r²SCAN", "before_relaxation": {"source": "a calculated one from the Alexandria database", "space_group": "Pbam", "cell": {"a": 6.793, "b": 12.861, "c": 5.057}, "sites": [["Y", "2a", 0, 0, 0], ["Y", "4g", 0.1323, 0.2783, 0], ["Y", "4h", 0.1641, 0.5966, 0.5], ["In", "4h", 0.1192, 0.8475, 0.5], ["Ga", "2c", 0, 0.5, 0]]}}, "values": {"formation_energy_eV_per_atom": -0.543, "energy_above_hull_meV_per_atom": 41, "cohesive_energy_eV_per_atom": 4.07, "band_gap_eV": 0.0, "states_at_fermi_level_per_eV_per_atom": 0.67, "unenhanced_sommerfeld_coefficient_mJ_per_K2_per_mol_of_atoms": 1.57, "density_g_per_cm3": 5.59, "volume_Å3_per_atom": 27.62, "magnetic_order": "none", "dimensions_of_bonding": 3, "is_polar": false, "nearest_neighbours_Å": {"Y–Ga": 2.98, "Y–In": 3.16}, "neighbours": {"Y1": "4 In at 3.30 Å, 2 Ga at 3.44 Å and 8 Y (4 at 3.59, 2 at 3.71 and 2 at 3.79 Å)", "Y2": "1 Ga at 2.98 Å, 4 In (2 at 3.16 and 2 at 3.41 Å) and 8 Y at 3.53 to 3.79 Å", "Y3": "2 Ga at 3.00 Å, 4 In at 3.17 to 3.92 Å and 7 Y at 3.31 to 3.73 Å", "In": "10 Y at 3.16 to 3.92 Å", "Ga": "8 Y (2 at 2.98, 4 at 3.00 and 2 at 3.44 Å) [cube]"}, "lowest_mixture_of_other_formulas": [{"formula": "Y5InGa2", "space_group": "I4/mcm", "share_of_atoms": 0.5, "formation_energy_eV_per_atom": -0.613, "structure_is_from": "Alexandria"}, {"formula": "Y3In2", "space_group": "I4/mcm", "share_of_atoms": 0.312, "formation_energy_eV_per_atom": -0.592, "structure_is_by_analogy": true}, {"formula": "Y2In", "space_group": "P6_3/mmc", "share_of_atoms": 0.188, "formation_energy_eV_per_atom": -0.495, "structure_is_from": "the Materials Project"}], "energy_above_that_mixture_meV_per_atom": 41}, "notes_on_the_results": {"notes": ["The relaxed crystal is itself among the listed phases, one from Alexandria.", "No lower state came from starting with parallel or opposed spins."]}, "run_times": {"relaxation_and_ground_state": ["The learned potential PET-MAD, first guess at the structure, which DFT may not use (16 atoms): 12 s on 4 vCPUs (AMD EPYC).", "r²SCAN single point, 2 runs (16 atoms): 16 s (105 k-points, light settings) and 34 s (24 k-points, spin-polarised) on 4 vCPUs (AMD EPYC).", "r²SCAN single point, 10 runs (16 atoms): from 11 s (210 k-points) to 35 s (105 k-points, spin-polarised, light settings) on 16 vCPUs (AMD EPYC), summing to 2.9 min.", "r²SCAN relaxation (16 atoms, 80 k-points, 6 steps): 22 s on 16 vCPUs (AMD EPYC).", "r²SCAN single point with band energies (16 atoms, 96 k-points, bands at 127 k-points): 27 s on 16 vCPUs (AMD EPYC).", "Together these used 64 vCPU-minutes."]}}